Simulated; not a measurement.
{"material": "amorphous Si₈₅Ti₁₅ oxide", "family": "silicate glasses and oxynitrides", "design": {"base": "Si", "second": "Ti", "second_percent": 15, "third": null, "third_percent": 0, "fourth": null, "fourth_percent": 0, "nitrogen": 0}, "nominal_atomic_percent": {"O": 66.67, "Si": 28.33, "Ti": 5.0}, "method": "The learned potential PET-MAD-S 1.6 cooled 6 melts of about 99 atoms (starting temperature 4100 to 4500 K) at 90 to 98 K/ps, with its pressure corrected to DFT's, to 45% of their starting temperature, and then to 300 K in a few ps. r²SCAN+rVV10 then relaxed each glass's atoms and volume at 0 K. Springs kept the hot anions from pairing. So fast a quench leaves more disorder than a real glass has, and the composition may really crystallise or unmix. VASP then calculated the cells in r²SCAN+rVV10 at one k-point, without spin. A learned potential proposes how the ions follow a strain or a field, and directions in which it slides are pinned. That can leave one cell's modulus a fifth too high. The moduli are Voigt's averages, an upper bound. Neighbours are counted within 1.32 times the cation's usual distance to its three nearest anions, and their means are over the cations. The mean bond length averages each kind of bond's median. The formation energy is from the elements' crystals and molecules, with no correction. The electrons' responses are plain r²SCAN's. The spectrum is of independent electrons on a finer mesh, with the empty bands raised by HSE06's shift. Tauc's line is fitted where α is 30,000 to 100,000 per cm, and no gap is given where it ends well below the cells' lowest transitions. The index is at 633 nm, from ε∞ in a finite field, with that spectrum's dispersion.", "check_against_measurements": {"summary": "Against measurements on dense films and bulk glasses of oxides and oxynitrides, this method's mean error, and its root-mean-square error in a change, were: density 1% low and 5% (45 cases); Young's modulus 18% low and 21% (29 cases); index 1% high and 3% (34 cases); dielectric constant κ 3% low and 37% (76 cases); Tauc gap 13% low and 23% (31 cases, and 1 with no value). Over amorphous materials of all sorts, they were 1% high and 2% for 50 bond lengths, and 1% high and 13% for 53 coordination numbers. No formation energy or thermal conductivity was compared.", "properties": {"density": {"bar": "met", "least_change_taken_as_resolved": "12%"}, "Young's modulus": {"bar": "missed, with an error in a change of 21% (23% among films), against a bar of 11% and 64% for predicting no change", "least_change_taken_as_resolved": "26%"}, "refractive index": {"bar": "missed, with an error in a change of 4.1% among films, against a bar of 3.5% and 19% for predicting no change", "least_change_taken_as_resolved": "7%"}, "dielectric constant κ": {"bar": "missed, with an error in a change of 37% (45% among films), against a bar of 15% and 90% for predicting no change", "least_change_taken_as_resolved": "57%"}, "Tauc gap": {"bar": "missed, with an error in a change of 23%, against a bar of 9% and 39% for predicting no change", "least_change_taken_as_resolved": "26%"}, "mean bond length": {"bar": "missed, with an error in a change of 2.7% among films, against a bar of 2% and 22% for predicting no change", "least_change_taken_as_resolved": "4%"}, "mean coordination number": {"bar": "missed, with an error in a change of 13% (15% among films), against a bar of 10% and 69% for predicting no change", "least_change_taken_as_resolved": "17%"}}}, "density_g_per_cm3": {"mean": 2.344, "standard_error": 0.036, "cells": 6}, "youngs_modulus_gpa": {"mean": 60.74, "standard_error": 3.072, "cells": 6}, "refractive_index": {"mean": 1.552, "standard_error": 0.01, "cells": 4}, "static_dielectric_constant": {"mean": 4.579, "standard_error": 0.142, "cells": 4}, "tauc_gap_ev": {"mean": 5.375, "standard_error": 0.227, "cells": 4}, "mean_coordination": {"mean": 4.04, "standard_error": 0.017, "cells": 6}, "mean_bond_length_angstrom": {"mean": 1.651, "standard_error": 0.002, "cells": 6}, "formation_energy_ev_per_atom": {"mean": -3.007, "standard_error": 0.005, "cells": 6}, "neighbours": {"O": {"Si": {"number": 1.697, "median_distance_angstrom": 1.62}, "Ti": {"number": 0.323, "median_distance_angstrom": 1.818}}, "Si": {"O": {"number": 4.0, "median_distance_angstrom": 1.62}}, "Ti": {"O": {"number": 4.267, "median_distance_angstrom": 1.818}}}, "spectrum": {"note": "Near and below the gap it includes the defect states that so fast a quench leaves.", "photon_energy_ev": [4.4, 4.9, 5.4, 5.9, 6.4, 6.9, 7.4, 7.9, 8.4], "epsilon_2": [0.0, 0.002, 0.051, 0.302, 0.877, 0.858, 1.011, 0.997, 0.925]}, "notes_on_the_results": {"remarks": ["HSE06's highest filled and lowest empty levels at Γ, which may be a defect's, lie 5.80, 4.73, 5.75, 4.73 eV apart in the cells. It puts the six levels on each side of the gap 1.36 eV further apart, on average, than r²SCAN does.", "Tauc's line is fitted to the cells' mean r²SCAN spectrum of independent electrons, raised by that much, where α is 30,000 to 100,000 cm⁻¹. α first reaches 10,000 cm⁻¹ at 5.50 eV and 100,000 cm⁻¹ at 6.10 eV.", "The cells' own indices are 1.529, 1.543, 1.558, 1.576, and those cells' mean density is 2.371 g/cm³."]}, "run_times": ["melt and quench on the learned potential PET-MAD-S 1.6 (with VASP's single points, to correct its pressure), 6 runs (99 atoms): 6,055 to 6,686 s each on 4 vCPUs (AMD EPYC).", "r²SCAN+rVV10 relaxation in VASP, 6 runs (99 atoms): 630 to 1,566 s each on 16 vCPUs (AMD EPYC).", "r²SCAN response to a field in VASP, 4 runs (99 atoms): 742 to 2,095 s each on 16 vCPUs (AMD EPYC, Intel Xeon).", "r²SCAN+rVV10 force constants in VASP, 4 runs (99 atoms): 729 to 993 s each on 16 vCPUs (AMD EPYC).", "r²SCAN+rVV10 elastic constants in VASP, 6 runs (99 atoms): 764 to 1,370 s each on 16 vCPUs (AMD EPYC, Intel Xeon).", "HSE06 levels in VASP, 4 runs (99 atoms): 142 to 205 s each on 16 vCPUs (AMD EPYC, Intel Xeon).", "r²SCAN optical spectrum in VASP, 4 runs (99 atoms): 372 to 1,144 s each on 16 vCPUs (AMD EPYC, Intel Xeon).", "r²SCAN response to a field in VASP (again, by damped steps, as the Born charges had missed their sum rule), 2 runs (99 atoms): 1,300 to 2,540 s each on 16 vCPUs (AMD EPYC, Intel Xeon)."]}